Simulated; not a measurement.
{"title": "A matched pair for the selective deposition of Mo: Mo(CO)₆, with no inhibitor, on Cl-terminated Si and on SiO₂", "precursor": "Mo(CO)₆ [hexacarbonylmolybdenum]", "co-reactant": "H₂ [hydrogen]", "series": ["Selective deposition: Mo(CO)₆ [hexacarbonylmolybdenum], with no inhibitor, on two surfaces. The first is each member in turn, and the second is amorphous SiO₂ with 4.1 OH per nm²", "Selective deposition: each precursor, with no inhibitor, on two surfaces. The first is Si(100)-(2×1), with one Cl on each dimer atom, and the second is amorphous SiO₂ with 4.1 OH per nm²"], "method": "Plane-wave PAW DFT, on periodic slabs. Learned potentials quenched any glass and proposed the poses and paths, and r²SCAN+rVV10 refined the lowest, so it gives the structures, bond lengths and charges. The other functionals' energies are single points on those structures, with hybrids only where the slab has a gap. A lower pose or path may exist, and only a few sorts of first reaction were searched.", "known_errors": "Such calculations failed our test of whether they predict a measured selectivity. A kinetic rule, which we fixed beforehand, turned their energies into a call of growth on one surface, on the other, or with no selectivity. It was right for 22 of 50 published cases (44%), where always saying “no selectivity” is right for 25. Of the 25 selective cases it got 6 and had 3 backwards, and it called 9 of the other 25 selective. Where all the functionals agreed it was right for 19 of 38. On 24 further cases it got 11, as does that same guess. This tests the slabs, the energies and that rule together, and says nothing of any one energy's accuracy. The simpler comparisons of rates that are given here weren't tested themselves, and neither they nor the methods' agreement should be read as a forecast of whether or where a film grows. Each surface is one small, ideal patch, which is taken to stay as it is. A rate is that of the most reactive site that was found, however scarce, so a face with few such sites can seem as reactive as one with many. Steps, grain boundaries, dirt, later reactions, the precursor's decomposition in the gas and the growth of nuclei are left out, so a ratio of first steps' rates isn't a film's selectivity. This method's transition states missed our check against measurements: r²SCAN+rVV10 put 18 of 19, mostly of small molecules on silicon and metals, lower against the gas than experiments do, and was off by 0.38 eV on average (76% of their mean size, or 3.7 decades in a rate at 250 °C), and rev-vdW-DF2 by 0.30 eV (59%). A second check judged r²SCAN+rVV10's mean errors by pass marks that we fixed beforehand. Its measurements are mostly of small molecules, and its desorptions mostly of weakly bound ones, near 200 K. The 55 free-energy barriers to desorption from metals were 22% off, mostly too high, which passes, but is no better than guessing one value for all (rev-vdW-DF2 was 30% off, mostly too low, and misses). Without Au and Ag r²SCAN+rVV10's error is 32%, which would miss. The 31 on bare oxides and graphite were 18% off, which passes (rev-vdW-DF2 was 29% off, and misses). The 20 prefactors of desorption were 1.5 decades off, mostly too high, which only just passes, but is no better than guessing one value for all. The 16 free-energy barriers to a first reaction on metals were 26% off, mostly too low, which misses (rev-vdW-DF2 was 26% off, mostly too low, and misses). The 14 free-energy barriers to a layer's decomposition on metals were 51% off, mostly too high, which misses, and is no better than guessing one value for all (rev-vdW-DF2 was 50% off, and misses). The worst was four times too high, in a perfect layer that left its fragments no free site, and 3 more layers gave no value. The 10 chances that a precursor reacts at a collision were 4.2 decades off, too high in 8, which misses, and is no better than guessing one value for all (rev-vdW-DF2 was 4.0 decades off, too high in 8, and misses). About half of those references are our estimates from the dose that saturates a face, whereas the calculation is for its best site. The 12 chances that H₂ or CH₄ reacts at a collision with a metal were 1.6 decades off, too high in 12, which passes (rev-vdW-DF2 was 1.0 decades off, too high in 10, and passes). The 43 full layers' densities were 27% off, which misses. On metals the outcome was right for 42 of 43 molecules that react on heating, and 18 of 27 that leave whole, which misses. Another 5 of its slowest cases hadn't ended. No rate was checked for a precursor of Mo, Ru or Hf, on a native oxide, or for any precursor on a layer. The SiO₂ slab isn't in its lowest form. The values here count from the slab as it was prepared, unless they say otherwise.", "definitions": "Energies are electronic ones, in eV, with no zero-point term. A binding energy, a top and a reaction energy count from the surface and the molecule apart, and are negative where they lie lower. A reaction's top is its highest saddle, or what stands in for one, and its products may lie higher still. Its barrier is that top above the whole molecule's bound state, as it's given. No barrier was searched between that state and the gas or a path's start, so the desorption barrier is taken as the binding's size. A reaction's values are those of the site where its path was followed, and its product may lie lower at another. A table of the fastest reaction's rates takes each method's own fastest at each temperature. A star marks what is bound to the surface, and ·H a molecule or ligand that has taken up a hydrogen.", "rates": {"about": "Rates are by transition-state theory, from each named method's energies on r²SCAN+rVV10's structures, with a value for each temperature. The spread is the range of the methods' logarithms. rev-vdW-DF2 and optB88-vdW are close kin, so their agreement shows little. Gases are ideal, with their translation, rigid rotation, symmetry number and spin. Calculated vibrations are r²SCAN+rVV10's harmonic ones, of the whole molecule and of the surface's light atoms that it engages. A small imaginary one counts as real, and any under 50 cm⁻¹ is raised to that. Every site is taken to cover 0.2 nm², to match the calculated one, to ignore its neighbours and to trap each molecule that strikes it while it's empty. Desorption follows from that by detailed balance. “At once” marks a constant over kT/h, about 10¹³ s⁻¹, where this theory fails and no spread is given. A reaction's rate is how fast an unreacted site is converted for good, if that were its only reaction. A product can fall back until its by-product leaves, or until a further step uses it up, which is assumed to take a second. Only the time that a site spends unreacted is counted, so a rate can exceed that step's. The rate includes the wait for a molecule, so it can't exceed the collisions, and methods that all reach that limit may still differ on the barrier. Tunnelling, other conformers and a weakly bound molecule's free gliding are left out, so the spread isn't the whole error. These are single steps on an ideal face, and not rates of growth.", "celsius": [150, 250, 350], "pressures_Pa": {"precursor": 10, "co-reactant": 100}}, "surfaces": {"Cl-terminated Si": {"is": "Si(100)-(2×1), with one Cl on each dimer atom", "slab's_band_edges_from_the_vacuum_eV": {"r²SCAN+rVV10": {"highest_filled": -6.22, "lowest_empty": -4.71}, "HSE06-D3(BJ)": {"highest_filled": -6.55, "lowest_empty": -4.6}}}, "SiO₂": {"is": "amorphous SiO₂ with 4.1 OH per nm²", "note": "This is one patch of 1.5 nm² of one glass, whose sites differ from each other and from other patches'. It has strained small rings, and hollows about 5 Å deep.", "slab's_band_edges_from_the_vacuum_eV": {"r²SCAN+rVV10": {"highest_filled": -8.15, "lowest_empty": -1.93}, "HSE06-D3(BJ)": {"highest_filled": -9.09, "lowest_empty": -1.75}}}}, "precursor_on_the_clean_surfaces": {"Cl-terminated Si": {"cell": "1.18 nm², 80 atoms before the gas, 2×2 k-points and 540 eV", "whole_molecule": {"held_by": "no bond or hydrogen bond, going by distances", "shortest_distances_Å": {"its O to the face's Cl": 3.29}, "binding_energy_eV": {"r²SCAN+rVV10": -0.33, "rev-vdW-DF2": -0.27, "optB88-vdW": -0.42, "HSE06-D3(BJ)": -0.38, "ωB97M-V": -0.36, "spread": "0.15 eV (45%)"}, "vibrations": "calculated", "desorption": {"log10_rate_constant_per_second": {"r²SCAN+rVV10": ["at once", "at once", "at once"], "rev-vdW-DF2": ["at once", "at once", "at once"], "optB88-vdW": [12.6, "at once", "at once"], "HSE06-D3(BJ)": ["at once", "at once", "at once"], "ωB97M-V": ["at once", "at once", "at once"]}}}, "fastest_reaction_by_r²SCAN+rVV10_at_250_C": {"equation": "Mo(CO)₆ → Mo(CO)₅* + CO", "sort": "loss of its CO to the gas", "lengths_at_its_top_Å": {"Mo–C, parting": 3.3, "Mo–Cl, forming": 3.23}, "barrier_eV": {"r²SCAN+rVV10": 1.55, "rev-vdW-DF2": 1.55, "optB88-vdW": 1.47, "HSE06-D3(BJ)": 1.5, "spread": "0.08 eV (5%)"}, "top_eV": {"r²SCAN+rVV10": 1.21, "rev-vdW-DF2": 1.28, "optB88-vdW": 1.04, "HSE06-D3(BJ)": 1.12, "spread": "0.24 eV (20%)"}, "reaction_energy_with_the_by_product_in_the_gas_eV": {"r²SCAN+rVV10": 0.99, "rev-vdW-DF2": 1.03, "optB88-vdW": 0.83, "HSE06-D3(BJ)": 0.87, "spread": "0.20 eV (20%)"}, "desorption_barrier_of_the_by_product_eV": {"r²SCAN+rVV10": 0.13, "rev-vdW-DF2": 0.13, "optB88-vdW": 0.19, "HSE06-D3(BJ)": 0.16, "spread": "0.06 eV (46%)"}, "vibrations": "calculated", "log10_prefactor_per_second_at_250_C": 13.5}, "log10_rate_of_the_fastest_reaction_per_site_per_second": {"r²SCAN+rVV10": [-14.2, -11.3, -9.3], "rev-vdW-DF2": [-15.0, -12.0, -9.9], "optB88-vdW": [-12.2, -9.7, -7.9], "HSE06-D3(BJ)": [-13.1, -10.4, -8.6], "spread": [2.8, 2.3, 2.0]}}, "SiO₂": {"cell": "1.45 nm², 101 atoms before the gas, 1×1 k-points and 540 eV", "whole_molecule": {"held_by": "2 hydrogen bonds between its O and the face's H", "shortest_distances_Å": {"its O to the face's H": 1.9}, "bader_charge_of_the_bound_molecule_e": 0.0, "binding_energy_eV": {"r²SCAN+rVV10": -0.76, "rev-vdW-DF2": -0.64, "optB88-vdW": -0.95, "HSE06-D3(BJ)": -0.89, "ωB97M-V": -0.78, "spread": "0.31 eV (41%)"}, "vibrations": "calculated", "desorption": {"log10_prefactor_per_second_at_250_C": 17.6, "log10_rate_constant_per_second": {"r²SCAN+rVV10": [9.9, 11.4, 12.3], "rev-vdW-DF2": [11.3, 12.5, "at once"], "optB88-vdW": [7.5, 9.5, 10.8], "HSE06-D3(BJ)": [8.3, 10.1, 11.3], "ωB97M-V": [9.6, 11.1, 12.2], "spread": [3.8, 3.0, null]}}}, "fastest_reaction_by_r²SCAN+rVV10_at_250_C": {"equation": "Mo(CO)₆ → Mo(CO)₅* + CO", "sort": "loss of its CO to the gas", "lengths_at_its_top_Å": {"Mo–C, parting": 3.02, "Mo–O, forming": 2.88}, "barrier_eV": {"r²SCAN+rVV10": 1.13, "rev-vdW-DF2": 1.16, "optB88-vdW": 1.09, "HSE06-D3(BJ)": 1.14, "ωB97M-V": 0.99, "spread": "0.17 eV (15%)"}, "top_eV": {"r²SCAN+rVV10": 0.37, "rev-vdW-DF2": 0.52, "optB88-vdW": 0.14, "HSE06-D3(BJ)": 0.25, "ωB97M-V": 0.22, "spread": "0.38 eV (103%)"}, "reaction_energy_with_the_by_product_in_the_gas_eV": {"r²SCAN+rVV10": 0.25, "rev-vdW-DF2": 0.41, "optB88-vdW": 0.06, "HSE06-D3(BJ)": 0.16, "ωB97M-V": 0.05, "spread": "0.36 eV (144%)"}, "desorption_barrier_of_the_by_product_eV": {"r²SCAN+rVV10": 0.11, "rev-vdW-DF2": 0.09, "optB88-vdW": 0.14, "HSE06-D3(BJ)": 0.12, "ωB97M-V": 0.11, "spread": "0.05 eV (45%)"}, "vibrations": "calculated", "log10_prefactor_per_second_at_250_C": 13.3}, "log10_rate_of_the_fastest_reaction_per_site_per_second": {"r²SCAN+rVV10": [-5.7, -4.7, -4.0], "rev-vdW-DF2": [-7.4, -6.1, -5.2], "optB88-vdW": [-2.9, -2.5, -2.1], "HSE06-D3(BJ)": [-4.2, -3.5, -3.0], "ωB97M-V": [-3.8, -3.2, -2.7], "spread": [4.5, 3.6, 3.1]}}}, "co_reactant_on_what_the_precursor_leaves_at_250_C": {"SiO₂": {"the_fragment": "It's the product of Mo(CO)₆ → Mo(CO)₅* + CO. The fragment is taken as given. By r²SCAN+rVV10 at 250 °C and 10 Pa it forms at 10^-4.7 s⁻¹ for each site. An atom that is called the face's may be the fragment's.", "cell": "1.45 nm², 112 atoms before the gas, 1×1 k-points and 540 eV", "doubts": ["Some of these results are doubtful; see the notes after them."], "whole_molecule": {"held_by": "no bond or hydrogen bond, going by distances", "shortest_distances_Å": {"its H to the face's Si": 3.43}, "bader_charge_of_the_bound_molecule_e": 0.0, "binding_energy_eV": {"r²SCAN+rVV10": -0.07, "rev-vdW-DF2": -0.12, "optB88-vdW": -0.1, "HSE06-D3(BJ)": -0.1, "ωB97M-V": -0.05, "spread": "0.07 eV"}, "vibrations": "calculated", "desorption": {"log10_prefactor_per_second_at_250_C": 11.3, "log10_rate_constant_per_second": {"r²SCAN+rVV10": [11.5, 11.5, 11.5], "rev-vdW-DF2": [10.9, 11.0, 11.0], "optB88-vdW": [11.2, 11.2, 11.2], "HSE06-D3(BJ)": [11.1, 11.2, 11.2], "ωB97M-V": [11.7, 11.7, 11.6], "spread": [0.8, 0.7, 0.6]}}}, "fastest_reaction_by_r²SCAN+rVV10_at_250_C": {"equation": "Mo(CO)₅* + H₂ → Mo(CO)₅(H₂), which leaves the face", "sort": "displacement of the whole fragment from the face", "lengths_at_its_top_Å": {"Mo–O, parting": 3.05, "Mo–H, forming": 2.65}, "barrier_eV": {"r²SCAN+rVV10": 0.42, "rev-vdW-DF2": 0.44, "optB88-vdW": 0.45, "HSE06-D3(BJ)": 0.39, "ωB97M-V": 0.41, "spread": "0.06 eV (14%)"}, "top_eV": {"r²SCAN+rVV10": 0.35, "rev-vdW-DF2": 0.31, "optB88-vdW": 0.36, "HSE06-D3(BJ)": 0.29, "ωB97M-V": 0.36, "spread": "0.07 eV (20%)"}, "reaction_energy_with_the_by_product_in_the_gas_eV": {"r²SCAN+rVV10": 0.83, "rev-vdW-DF2": 0.69, "optB88-vdW": 1.06, "HSE06-D3(BJ)": 0.88, "ωB97M-V": 0.79, "spread": "0.37 eV (45%)"}, "desorption_barrier_of_the_by_product_eV": {"r²SCAN+rVV10": 0.82, "rev-vdW-DF2": 0.72, "optB88-vdW": 0.97, "HSE06-D3(BJ)": 0.97, "ωB97M-V": 0.81, "spread": "0.25 eV (30%)"}, "vibrations": "calculated", "log10_prefactor_per_second_at_250_C": 10.7}, "log10_rate_of_the_fastest_reaction_per_site_per_second": {"r²SCAN+rVV10": [0.0, 1.2, 1.9], "rev-vdW-DF2": [0.7, 1.6, 2.2], "optB88-vdW": [-2.5, -0.1, 1.4], "HSE06-D3(BJ)": [-0.3, 1.5, 2.3], "ωB97M-V": [0.1, 1.2, 1.9], "spread": [3.2, 1.7, 0.9]}, "other_reactions": [{"equation": "Mo(CO)₅* + H₂ → Mo(CO)₄(H₂)* + CO", "doubts": ["Some of these results are doubtful; see the notes after them."], "r²SCAN+rVV10": {"top_eV": 1.08, "reaction_energy_with_the_by_product_in_the_gas_eV": 0.98}, "notes_on_the_results": {"doubts": ["Its saddle is DFT's version of a proposed path's top, and wasn't joined to the reactants and the product, so a higher one may lie on the way."]}}], "notes_on_the_results": {"doubts": ["D3's coefficients for Mo switch near these structures, by a step of about 0.08 eV for each such atom, so HSE06-D3(BJ)'s values are less sure."]}}}, "comparison": {"about": "These are calculated steps on ideal slabs, and no forecast of whether or where a film grows, even where the methods agree. A rule that we built on such steps called 22 of 50 published cases of selective deposition rightly (44%), where always saying “no selectivity” gets 25. What follows comes from the same states as the rates above. The precursor's uptake is how often an empty site gains it for at least a second. Where the bound molecule stays that long, every collision is assumed to count, less any that a calculated saddle before that state turns back. Otherwise it's the collisions times the chance of its likeliest reaction that leaves its central atom there. It has a range where a product can fall back or carry that atom off, or where the whole molecule, if it ignored its neighbours, would fill most sites but leaves within a second, as the further step that uses that state up takes a second or no time. Where r²SCAN+rVV10 has a by-product leave within that second, its calculated exit is the further step, and gives no range.", "log10_of_the_precursor's_uptake_on_Cl-terminated Si_over_that_on_SiO₂": {"r²SCAN+rVV10": [-8.6, -6.6, -5.3], "rev-vdW-DF2": [-7.6, -5.8, -4.7], "optB88-vdW": [-9.3, -7.2, -5.8], "HSE06-D3(BJ)": [-8.9, -6.9, -5.6], "spread": [1.7, 1.4, 1.1]}, "at_250_C": "By r²SCAN+rVV10, on Cl-terminated Si the precursor is taken up by reacting (Mo(CO)₆ → Mo(CO)₅* + CO), at under 10^-10 s⁻¹. On SiO₂ the precursor is taken up by reacting (Mo(CO)₆ → Mo(CO)₅* + CO), at about 10^-5 s⁻¹. Its calculated uptake is at least tenfold faster on SiO₂ by all 4 methods. It's under 10^-4 s⁻¹ on both by r²SCAN+rVV10 and rev-vdW-DF2."}, "run_times": {"about": "Measured hours of all the calculations that this pair draws on, most of which other records share. A card is a GPU.", "programs": ["dft", "dft", "PET-MAD-S 1.6.0", "dft-python", "simple-dftd3 1.7"], "r²SCAN+rVV10": {"core_hours": 231.41}, "rev-vdW-DF2": {"core_hours": 10.96}, "optB88-vdW": {"core_hours": 14.17}, "HSE06-D3(BJ)": {"core_hours": 40.29, "card_hours": 0.04}, "ωB97M-V": {"core_hours": 82.57, "card_hours": 0.08}, "searches, and other runs": {"core_hours": 90.31, "card_hours": 0.12}}}